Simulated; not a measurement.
{"formula": "Pr7Pt3", "space_group": "P6_3mc", "property": "relaxed structure and formation energy", "method": {"name": "r²SCAN", "program": "our DFT code", "known_error": "On compounds of trivalent lanthanides with 4f in the core in our tests, it missed measured volumes by 1.5% and five formation enthalpies by 0.1 eV per atom on average. Its competing phases and elements may have used any of our builds. Put on one zero, their energies agreed within 0.13 meV per atom in nine of ten, but about one magnetic run in fifty ended in another state."}, "notes": ["A learned potential took the relaxation's first steps, and DFT finished it. No distortion of lower symmetry was looked for, except any that an order of spins or orbitals brings, so the crystal may be unstable against one.", "The values with spin–orbit coupling rest on a further run, with no atom moved. All the others leave it out. The coupling's change in the states at the Fermi level is from a coarse mesh of k-points, which in our tests left it up to 0.06 per eV per atom off.", "The hull is built from a list of measured and predicted phases of these elements, in the same method. Most of those were relaxed by a learned potential and then loosely by DFT, which in a few left the potential's cell as it was.", "The states at the Fermi level are averaged over about 0.1 eV.", "A label such as Pr1 counts that element's sites, in the structure's order.", "The formation energy is relative to double hcp Pr and fcc Pt.", "Our list of phases has no other structure of this formula, so none was compared.", "Pr is calculated as trivalent, with its 4f electrons held in the core, so their moment and levels are left out. Its PAW file is pslibrary's, regenerated with an added f projector that was set by agreement with VASP.", "Holding 4f in the core leaves false steps in formation energy from one lanthanide to the next. The energy above the hull mostly cancels these steps. A frozen 4f shell overstates the lanthanides' contraction.", "Its values with spin–orbit coupling are our DFT code's without it, plus the changes that VASP finds in r²SCAN, since our DFT code can't add it with our PAW files that hold 4f electrons in the core."], "values": {"formation_energy_eV_per_atom": -0.789, "energy_above_hull_meV_per_atom": 0, "band_gap_eV": 0.0, "states_at_fermi_level_per_eV_per_atom": 1.04, "unenhanced_sommerfeld_coefficient_mJ_per_K2_per_mol_of_atoms": 2.46, "density_g_per_cm3": 8.77, "volume_Å3_per_atom": 29.76, "magnetic_order_without_4f_moments": "none", "formation_energy_with_spin_orbit_eV_per_atom": -0.782, "band_gap_with_spin_orbit_eV": 0.0, "states_at_fermi_level_with_spin_orbit_per_eV_per_atom": 1.1, "dimensions_of_bonding": 3, "is_polar": true, "nearest_neighbours_Å": {"Pr–Pt": 2.93}, "neighbours": {"Pr1": "3 Pt at 2.98 Å and 9 Pr (3 at 3.62, 3 at 3.90 and 3 at 3.92 Å)", "Pr2": "4 Pt (2 at 2.99, 1 at 3.11 and 1 at 3.79 Å) and 11 Pr at 3.78 to 3.97 Å", "Pr3": "4 Pt (2 at 2.93 and 2 at 3.62 Å, the nearest two 98° apart) and 11 Pr at 3.52 to 4.10 Å", "Pt": "9 Pr (6 at 2.93 to 3.11 and 3 at 3.62 to 3.79 Å)"}, "lowest_mixture_of_other_formulas": [{"formula": "Pr5Pt2", "space_group": "C2/c", "share_of_atoms": 0.7, "formation_energy_eV_per_atom": -0.745, "structure_is_from": "OQMD"}, {"formula": "Pr2Pt", "space_group": "Pnma", "share_of_atoms": 0.3, "formation_energy_eV_per_atom": -0.86, "structure_is_by_analogy": true}], "energy_above_that_mixture_meV_per_atom": -9}, "structure": {"cell": {"a": 10.256, "c": 6.533}, "sites": [["Pr", "2b", "1/3", "2/3", 0], ["Pr", "6c", 0.1267, 0.8733, 0.2127], ["Pr", "6c", 0.4631, 0.5369, 0.5186], ["Pt", "6c", 0.1891, 0.8109, 0.7674]], "relaxed_in": "r²SCAN", "before_relaxation": {"source": "a calculated one from the Materials Project", "space_group": "P6_3mc", "cell": {"a": 10.255, "c": 6.545}, "sites": [["Pr", "2b", "1/3", "2/3", 0], ["Pr", "6c", 0.127, 0.873, 0.2098], ["Pr", "6c", 0.4622, 0.5378, 0.5166], ["Pt", "6c", 0.1892, 0.8108, 0.7689]]}}, "notes_on_the_results": {"notes": ["The relaxed crystal is itself among the listed phases, one from the Materials Project, and the Materials Project or the COD lists a sample in its space group.", "No lower state came from starting with parallel or opposed spins."]}, "run_times": {"relaxation_and_ground_state": ["The learned potential PET-OMat, first guess at the structure, which DFT may not use (20 atoms): 10 s on 4 vCPUs (AMD EPYC).", "Our DFT code, r²SCAN single point, 9 runs (20 atoms): from 23 s (96 k-points, light settings) to 3.8 min (96 k-points, spin-polarised, light settings) on 4 vCPUs, summing to 15 min.", "Our DFT code, r²SCAN single point (20 atoms, 96 k-points, spin-polarised, light settings): 6 s on one H100 GPU.", "Our DFT code, r²SCAN single point, 2 runs (20 atoms): 18 s (96 k-points, spin-polarised, light settings) and 19 s (200 k-points) on 16 vCPUs.", "Our DFT code, r²SCAN relaxation (20 atoms, 96 k-points, 6 steps): 69 s on 4 vCPUs (Intel Xeon 6975P-C).", "Our DFT code, r²SCAN single point with band energies (20 atoms, 96 k-points, bands at 68 k-points): 4 s on one H100 GPU."]}}